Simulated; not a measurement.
{"formula": "BaFeF6", "space_group": "R-3m", "property": "magnetic ordering temperature, exchange couplings and magnons", "method": {"name": "r²SCAN linear response, with a classical Monte Carlo", "program": "The DFT code and UppASD 6.0.2"}, "notes": ["These values belong to the calculated collinear order, which may well not be the real one, and another order would have others.", "The spins are turned slightly, with all the electrons free to relax, and the energy is mapped on E = −Σ J e·e over pairs of unit vectors, so a positive J favours parallel spins.", "The response leaves out the U with which the crystal was relaxed.", "The Curie–Weiss temperature is much rougher than an ordering temperature, and can have the wrong sign where couplings compete.", "A coupling's neighbours are the number of such pairs that an atom of its first site has, on average.", "The remaining notes are on the crystal's structure and ground state.", "r²SCAN+U can choose the wrong magnetic order, or give one to a crystal that really has none."], "caution": "Some of these results are doubtful; see the notes after them.", "structure": {"cell": {"a": 7.398, "c": 7.068}, "sites": [["Ba", "3a", 0, 0, 0], ["Fe", "3b", 0, 0, 0.5], ["F", "18h", 0.1151, 0.8849, 0.6582]], "relaxed_in": "r²SCAN+U (U = 2.5 eV on Fe)", "starting_structure": "a calculated one, made by putting other elements into a structure from the Materials Project or the Crystallography Open Database and relaxing it with the learned potential PET-OMat"}, "values": {"curie_temperature_K": 124, "mean_field_temperature_K": 156, "curie_weiss_temperature_K": 156, "model_keeps_the_order": true, "magnon_bandwidth_meV": 39, "spin_wave_stiffness_meV_Å2": 139, "exchange_stiffness_pJ_per_m": 2.0, "mean_spins_with_what_they_induce_μB": {"Fe": 4.0}, "chief_couplings": [{"pair": "Fe–Fe", "distance_Å": 4.88, "neighbours": 6, "J_meV": 0.07}, {"pair": "Fe–Fe", "distance_Å": 6.36, "neighbours": 6, "J_meV": 6.16}, {"pair": "Fe–Fe", "distance_Å": 8.86, "neighbours": 6, "J_meV": 0.48}]}, "ground_state": {"method": "r²SCAN+U", "program": "dft", "energy_above_hull_meV_per_atom": 15, "magnetic_order": "ferromagnetic", "kind_of_order_is_decided_in_this_method": false}, "notes_on_the_results": {"notes": ["An oxide or a halide without a gap is often a false metal, whose couplings can be far from the real crystal's.", "In this calculation it is a metal.", "All of one atom's couplings add up to: Fe +40.4 meV. The model fades them out between 12 and 24 Å, and each sum is of the faded ones, though the chief couplings are given whole.", "In the model this order is stable against every small turn, so no spiral, canting or other order lies lower.", "The magnons are from linear spin-wave theory without anisotropy. Their stiffness is the geometric mean of three principal values that run from 110 to 210 meV Å². The higher magnons would be broadened by the electrons' spin flips.", "The response is on a k-mesh of 1,000 points, with a smearing of 0.1 eV.", "A metal's distant couplings converge slowly. In our test on 142 metals of up to 16 atoms, by the force theorem, a k-mesh 1.5 times as fine, with the couplings faded out by 36 Å, changed the mean-field temperature by a median 1%. It changed those stiffnesses and magnon speeds that we would give as values by a median 3%, and one in ten by over 14%, and it reversed the order's stability against small turns in 9 of the metals.", "The remaining notes are on the crystal's structure and ground state.", "The crystal lies 15 meV per atom above another structure of this formula, one built by analogy with a form of BaNiF₆, in space group C2/m, which starts out like this one and relaxes to a lower minimum.", "The Fe ions lie on a symmetry axis and, by a rough count from the net moment, may have their d level partly filled. Uniform strains that split it led to no clearly lower state, but no run started from a Jahn–Teller distortion that alternates from ion to ion. So r²SCAN+U could have missed a gap that needs such a distortion, or an order of the orbitals or charges.", "The crystal comes out as a metal with its U, which suits insulators: a U favours moments, and an order of charges or orbitals that would open a gap can be missed."]}, "run_times": {"this_property": ["r²SCAN single point (8 atoms, 175 k-points, spin-polarised, light settings): 10 s on 4 vCPUs (AMD EPYC).", "r²SCAN single point with exchange couplings (8 atoms, 10×10×10 k-mesh, spin-polarised): 2.4 min on 4 vCPUs (Intel Xeon).", "UppASD, classical Heisenberg Monte Carlo temperature scan with the model's ground state and spin waves (1 spin and 252 couplings per cell, supercells of some thousands of spins): 2.3 min on 2 vCPUs (Intel Xeon).", "Together these used 15 vCPU-minutes."]}}